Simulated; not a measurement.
{"formula": "RbCuTiTe2Se", "space_group": "P2_1/m", "property": "Bader charges", "method": {"name": "r²SCAN+rVV10, with Bader's analysis of the density", "program": "our DFT code", "known_error": "In our tests on over 100 crystals, our DFT code's and VASP's mean charges of an element differed by 0.01 e in the median, and by about 0.3 e at most, in perchlorates, where our DFT code's match a calculation with all the electrons."}, "notes": ["Sites are numbered by element in the order of the structure's list, and are given only where an element's atoms differ by 0.05 e or more.", "A Bader charge is not an oxidation state: in a salt it's usually smaller, and in an alloy it also counts how the atoms share the space.", "Our own script averages the atoms' charges, and gives any maximum of the density on a bond between two like atoms of a non-metal or metalloid to those atoms.", "Electrons between the atoms, as in an electride, count as an atom's unless the density has a maximum there.", "The values leave out spin–orbit coupling."], "caution": "The crystal's structure or ground state is in some doubt; see the notes after the results.", "structure": {"cell": {"a": 8.93, "b": 3.919, "c": 10.201, "beta": 114.64}, "sites": [["Rb", "2e", 0.2306, 0.25, 0.2323], ["Cu", "2e", 0.4239, 0.25, 0.9026], ["Ti", "2e", 0.8222, 0.25, 0.3522], ["Te", "2e", 0.3968, 0.25, 0.6407], ["Te", "2e", 0.7451, 0.25, 0.0606], ["Se", "2e", 0.9759, 0.25, 0.6294]], "relaxed_in": "r²SCAN+rVV10", "starting_structure": "a calculated one from the Open Quantum Materials Database"}, "values": {"mean_charges_e": {"Rb": 0.79, "Cu": 0.19, "Ti": 1.62, "Te": -0.77, "Se": -1.06}, "charges_of_unlike_sites_e": {"Te1": -0.85, "Te2": -0.69}, "mean_basin_volumes_Å3": {"Rb": 27.6, "Cu": 14.5, "Ti": 10.6, "Te": 39.6, "Se": 30.3}}, "ground_state": {"method": "r²SCAN+rVV10", "program": "our DFT code", "energy_above_hull_meV_per_atom": 9, "magnetic_order": "ferromagnetic", "kind_of_order_is_decided_in_this_method": false}, "notes_on_the_results": {"notes": ["The remaining notes are on the crystal's structure and ground state.", "The magnetic order is undecided, since no order with opposed spins was tried. DFT often gives a metal weak moments that the real one lacks, so this one's may not be real."]}, "run_times": {"this_property": ["Our DFT code, r²SCAN+rVV10 single point with Bader charges (12 atoms, 270 k-points, spin-polarised): 1.9 min on 16 vCPUs (Intel Xeon)."]}}